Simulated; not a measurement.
{"formula": "Sc2ZrRu3Si3", "space_group": "Amm2", "property": "magnetic moments under pressure", "method": {"name": "r²SCAN, from cells of slightly less and more volume with the shape and atoms relaxed, at 0 K", "program": "dft", "known_error": "In our tests of r²SCAN on three strongly magnetic metals, the net moment's fall with pressure was within 12% of the measured one in two of them, but three times too small in YFe₂, and in 29 crystals whose d ln m/d ln V was 1 or more, another meta-GGA found no magnetic order in half, and typically differed by a factor of two in the rest."}, "caution": "The crystal's structure or ground state is in some doubt; see the notes after the results.", "values": {"log_moment_slope_with_log_volume": 4.99, "hydrostatic_bulk_modulus_GPa": 176}, "structure": {"cell": {"a": 3.458, "b": 11.811, "c": 6.851}, "sites": [["Sc", "4d", 0, 0.2022, 0], ["Zr", "2a", 0, 0, 0.3883], ["Ru", "2b", 0.5, 0, 0.0448], ["Ru", "4e", 0.5, 0.1236, 0.6706], ["Si", "2a", 0, 0, 0.7968], ["Si", "4e", 0.5, 0.1691, 0.2958]], "relaxed_in": "r²SCAN", "starting_structure": "a calculated one from the Open Quantum Materials Database"}, "ground_state": {"method": "r²SCAN", "program": "dft", "energy_above_hull_meV_per_atom": 2, "magnetic_order": "ferrimagnetic", "kind_of_order_is_decided_in_this_method": false}, "notes_on_the_results": {"notes": ["With 2% less and more volume (steps of 0.02 in ln V), and the shape and atoms relaxed, in the same magnetic order, the pressure changes by +3.67 and −3.36 GPa, which is a bulk modulus of 176 GPa. Each 1% of volume changes a by 0.48%, b by 0.27% and c by 0.25%.", "The integral of the spin density's size, which is 0.07 μB per atom, changes by −9.48% when squeezed and by +10.49% when stretched, so d ln m/d ln V is 4.99. The net moment changes by −0.018 and +0.022 μB per formula unit.", "The remaining notes are on the crystal's structure and ground state.", "The magnetic order is undecided, since the lowest states are too close to rank with confidence. DFT often gives a metal weak moments that the real one lacks, so this one's may not be real."]}, "run_times": {"this_property": ["r²SCAN relaxation in a fixed cell, 6 runs (9 atoms, 600 k-points, spin-polarised): from 34 s (2 steps) to 71 s (5 steps) on 16 vCPUs (AMD EPYC), summing to 5.1 min."]}}